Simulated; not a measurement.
{"formula": "Y4Zr3O12", "space_group": "P-1", "property": "point defect", "of": {"defect": "Zr vacancy", "site": ["Zr", "2i", 0.1518, 0.6025, 0.3301]}, "method": {"name": "HSE06 supercell at one k-point, with the atoms held where r²SCAN left them after a search in PBEsol, and corrected for its size", "program": "VASP 6.6.1, with our DFT code for the band gap and the permittivities, and pydefect 0.10.1 for the correction", "known_error": "This sort of defect wasn't checked systematically, but donors' levels deeper than 0.1 eV were 0.3 eV from measured ones on average, and anion vacancies' 0.5 eV."}, "notes": ["At a charge of −2 or above, the vacancy's holes can bond the anions around it in many ways. So further starting structures brought those anions together, or moved one towards the empty site. The most promising new structures, if any, were also relaxed in r²SCAN, and count where it finds them clearly lower. A still lower one isn't ruled out.", "Only the nearest neighbours are listed, so longer bonds may be left out.", "The remaining notes are on the crystal's structure and ground state.", "The gap in r²SCAN is typically 20 to 30% too narrow, by our tests."], "caution": "Some of these results are doubtful; see the notes after them.", "structure": {"cell": {"a": 6.318, "b": 6.37, "c": 6.552, "alpha": 99.88, "beta": 98.48, "gamma": 99.61}, "sites": [["Y", "2i", 0.3027, 0.1345, 0.6097], ["Y", "2i", 0.3871, 0.6996, 0.8659], ["Zr", "1a", 0, 0, 0], ["Zr", "2i", 0.1518, 0.6025, 0.3301], ["O", "2i", 0.0224, 0.6788, 0.8823], ["O", "2i", 0.0787, 0.9126, 0.3046], ["O", "2i", 0.1716, 0.4303, 0.5746], ["O", "2i", 0.3138, 0.0662, 0.9406], ["O", "2i", 0.4114, 0.8115, 0.5657], ["O", "2i", 0.4137, 0.5837, 0.1795]], "relaxed_in": "r²SCAN", "starting_structure": "a calculated one from the Materials Project"}, "values": {"host_band_gap_eV": 5.83, "stable_charges": null, "transition_levels": [{"charges": "+4/+3", "above_valence_band_eV": 0.89, "below_conduction_band_eV": 4.94}, {"charges": "+3/+1", "above_valence_band_eV": null, "below_conduction_band_eV": null}, {"charges": "+1/0", "above_valence_band_eV": 1.49, "below_conduction_band_eV": 4.33}, {"charges": "0/-1", "above_valence_band_eV": 2.0, "below_conduction_band_eV": 3.82}, {"charges": "-1/-4", "above_valence_band_eV": null, "below_conduction_band_eV": null}]}, "ground_state": {"method": "r²SCAN", "program": "our DFT code", "energy_above_hull_meV_per_atom": 0, "magnetic_order": "none"}, "notes_on_the_results": {"notes": ["Charges from +4 to −4 were calculated, in a supercell of 76 atoms whose images lie 9.7 Å apart. There, at one mean-value k-point, away from Γ, VASP relaxed 96 defect structures with PBEsol, and then, with r²SCAN, the best at each charge that the defect held. A relaxation stops, often at its first step in the second functional, once it is predicted to gain under 4 meV more in the first or 8 meV in the second, and that gain is counted. One that runs out of steps may have up to 50 meV left. The size correction (after Kumagai and Oba) uses a static permittivity of 17 to 22 by axis. Of two sites it is on the one that is lowest at a charge of −4, by 0.89 eV in PBEsol. Its other charges were started only there, and on another site its levels may differ.", "VASP then ran HSE06 on nine of the defect's structures and on the perfect cell, with the atoms held. Those are the states that were stable in r²SCAN or might become so, and the hybrid hasn't tested any other charge. The valence-band top is the perfect cell's highest level, moved by r²SCAN's step from its k-point to the true top, and the gap of 5.8 eV is HSE06's by our DFT code.", "The study in r²SCAN has these doubts. The closed shell at a charge of +2 came out unstable beside a stable open one, from whose structure it wasn't started. So a lower form or spin of it may have been missed, and its energy and levels aren't settled. The closed shell at a charge of −2 came out unstable beside a stable open one, from whose structure it wasn't started. So a lower form or spin of it may have been missed, and its energy and levels aren't settled. With the Fermi level at the conduction-band bottom, Y on Zr's site and a distant vacancy of Y together cost 1.0 eV less, so there this vacancy may turn into such a pair. The hybrid ran only on its structures, so a level beside a charge of +2 and −2 isn't settled here either.", "As the Fermi level rises through the gap, the defect's charge seems to go from +4 to +3, then +1, then 0, then −1, then −4. (+4/+3) lies 0.89 eV above the valence-band top and 4.94 eV below the conduction-band bottom. (+3/+1) isn't settled, and came out 1.02 eV above the valence-band top and 4.81 eV below the conduction-band bottom. It takes more than one electron at once (negative U), and there the charge +2 lies 0.30 eV higher. (+1/0) lies 1.49 eV above the valence-band top and 4.33 eV below the conduction-band bottom. (0/−1) lies 2.00 eV above the valence-band top and 3.82 eV below the conduction-band bottom. (−1/−4) isn't settled, and came out 2.10 eV above the valence-band top and 3.72 eV below the conduction-band bottom. It takes more than one electron at once (negative U), and there the charge −2 lies 0.21 eV higher and −3 lies 0.31 eV higher.", "Counting from the valence-band top, the study from r²SCAN's energies, in the same gap, has (+4/+3) at 0.60 eV; (+3/+1) at 0.99 eV; (+1/0) at 1.53 eV; (0/−1) at 1.98 eV; (−1/−4) at 2.02 eV. Not all of that study's levels are settled.", "At a charge of −4, its 6 nearest O (at first 2.06 to 2.21 Å away) move by 0.2 to 0.5 Å outwards. At a charge of −1, with one unpaired electron and 94% of the atoms' spin on two O, its 6 nearest O (at first 2.06 to 2.21 Å away) move by up to 0.4 Å outwards and 0.3 Å inwards, and two O have formed a bond of 1.34 Å. At a charge of 0, one O atom nearby moves 2.0 Å, into the empty site, and then has 2 O at 1.47 Å. At a charge of +1, with one unpaired electron and 93% of the atoms' spin on three O, one O atom nearby moves 2.2 Å, into the empty site, and then has 2 O at 1.37 Å. At a charge of +3, with one unpaired electron and 84% of the atoms' spin on three O, one O atom nearby moves 2.7 Å, into the empty site, and then has 2 O at 1.41 to 1.45 Å, and 5 atoms have between them formed 3 O–O bonds of 1.40 to 1.45 Å.", "At a charge of +1, HSE06 leaves a force of 1.8 eV/Å, net of any in the perfect cell, on an atom, so that state might gain up to some tenths of an eV by relaxing.", "In the study in r²SCAN, the last hole at a charge of +4 is bound hardly more deeply, if at all, than one that traps itself in the perfect crystal, which gains 0.74 eV with its self-interaction avoided. So it may belong or pass to the host, and that charge may not be stable. HSE06 often makes so wide a gap too narrow, by a few tenths of an eV or, in the widest, by over 2 eV, so levels may lie further from one edge or both than is given, and one just inside the true gap may be missed."]}, "run_times": {"this_property": ["Our DFT code, r²SCAN single point (19 atoms, 48 k-points): 14 s on 4 vCPUs (Intel Xeon).", "Our DFT code, HSE06 single point with band energies (19 atoms, 3×3×3 k-mesh, bands at 8 k-points): 1.9 min on 16 vCPUs (Intel Xeon).", "Our DFT code, r²SCAN single point with band energies (19 atoms, 100 k-points, bands at 4 k-points): 33 s on 4 vCPUs (Intel Xeon Platinum 8488C).", "Our DFT code, r²SCAN DFPT Γ-point phonons, permittivity and Born charges with their ground state (19 atoms, 48 k-points, further k-points of its own for the field's response): 32 s on 16 vCPUs (AMD EPYC).", "pydefect, finite-size charge corrections, 102 runs: 2 to 4 s each on 4 vCPUs, summing to 4.2 min.", "Its runs, timed or not, include those on the perfect crystal, and the semilocal search for the defect's structures."]}}